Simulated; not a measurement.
{"formula": "YGaF6", "space_group": "Fm-3m", "property": "elastic stiffness", "method": {"name": "r²SCAN, from the stresses under strains of about 1% with the atoms relaxed, at 0 K", "program": "dft", "known_error": "In our tests of r²SCAN on semiconductors and insulators without moments, the bulk modulus was typically 6% from the measured one (167 crystals), and the shear modulus 4%, mostly too high (57)."}, "notes": ["The constants are the independent ones, in Voigt's notation.", "The first three moduli are a polycrystal's, as Hill's means of Reuss's and Voigt's bounds, and they give the sound speeds and the Debye temperature. The hydrostatic bulk modulus is a single crystal's, in the limit of zero pressure. The minimum conductivity is Cahill's estimate of what vibrations alone would carry in the same solid fully disordered, at high temperature, and isn't the crystal's.", "An elastically stable crystal can still have unstable vibrations.", "The remaining notes are on the crystal's structure and ground state.", "The gap of a halide in r²SCAN is typically 25 to 35% too narrow, by our tests."], "caution": "Some of these results are doubtful; see the notes after them.", "structure": {"cell": {"a": 8.111}, "sites": [["Y", "4a", 0, 0, 0], ["Ga", "4b", 0.5, 0.5, 0.5], ["F", "24e", 0.2675, 0, 0]], "relaxed_in": "r²SCAN", "starting_structure": "a calculated one from the Alexandria database"}, "values": {"bulk_modulus_GPa": 97.7, "shear_modulus_GPa": 40.4, "young_modulus_GPa": 106, "poisson_ratio": 0.32, "elastically_stable": true, "elastic_constants_GPa": {"C11": 245, "C12": 24.0, "C44": 17.4}, "density_g_per_cm3": 3.39, "hydrostatic_bulk_modulus_GPa": 97.7, "bulk_modulus_bounds_GPa": [97.7, 97.7], "shear_modulus_bounds_GPa": [26.2, 54.6], "universal_anisotropy_index": 5.4, "bulk_over_shear_modulus": 2.42, "young_moduli_along_x_y_z_GPa": [241, 241, 241], "linear_compressibilities_along_x_y_z_per_TPa": [3.41, 3.41, 3.41], "longitudinal_sound_speed_km_per_s": 6.68, "transverse_sound_speed_km_per_s": 3.45, "mean_sound_speed_km_per_s": 3.86, "debye_temperature_K": 450, "minimum_lattice_thermal_conductivity_W_per_m_K": 1.2}, "ground_state": {"method": "r²SCAN", "program": "dft", "energy_above_hull_meV_per_atom": 43, "magnetic_order": "none"}, "notes_on_the_results": {"notes": ["The crystal is so anisotropic that its polycrystal's shear modulus, and what follows from that, is only a rough guide."]}, "run_times": {"this_property": ["r²SCAN relaxation in a fixed cell for the elastic constants, 2 runs (8 atoms, 5×5×5 k-mesh, 3 steps): 10 to 12 s each on 4 vCPUs (AMD EPYC)."]}}